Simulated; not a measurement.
{"formula": "Fr3Co2Br8", "space_group": "R-3m", "property": "relaxed structure and formation energy", "method": {"name": "r²SCAN+U+rVV10 (U = 2.3 eV on Co)", "program": "dft", "known_error": "On oxides and halides with a U in our tests, it missed measured formation enthalpies by 0.03 eV per atom and volumes by 2% on average."}, "notes": ["DFT took every step of the relaxation. No distortion of lower symmetry was looked for, except any that an order of spins or orbitals brings, so the crystal may be unstable against one.", "The values with spin–orbit coupling rest on a further run, with no atom moved and the spins started along c. All the others leave it out.", "The hull is built from a list of measured and predicted phases of these elements, in the same method. Most of those were relaxed by a learned potential and then loosely by DFT, which in a few left the potential's cell as it was.", "The energies of the metals with a U, and of O₂, F₂ and Cl₂, each have a shift that is fitted to measured formation enthalpies.", "The states at the Fermi level are averaged over about 0.1 eV.", "A label such as Fr1 counts that element's sites, in the structure's order.", "The formation energy is relative to bcc Fr (a calculated form, as the solid has never been made), Co's fitted energy and solid Br₂.", "Our list of phases has no other structure of this formula, so none was compared.", "Nearly all the compounds of Fr from which the hull is built are copies of like elements' compounds, so a missing competing phase is likelier than usual.", "Francium has no stable isotope, so this crystal is radioactive.", "r²SCAN+U+rVV10 can choose the wrong magnetic order, or give one to a crystal that really has none."], "caution": "Some of these results are doubtful; see the notes after them.", "structure": {"cell": {"a": 7.426, "c": 30.248}, "sites": [["Fr", "3a", 0, 0, 0], ["Fr", "6c", 0, 0, 0.2083], ["Co", "6c", 0, 0, 0.4064], ["Br", "6c", 0, 0, 0.3279], ["Br", "18h", 0.1623, 0.8377, 0.1035]], "relaxed_in": "r²SCAN+U+rVV10 (U = 2.3 eV on Co)", "before_relaxation": {"source": "a guess, made by putting other elements into another crystal's structure, with its cell estimated from like compounds, by learned potentials and a fit to DFT's volumes", "space_group": "R-3m", "cell": {"a": 7.777, "c": 30.469}, "sites": [["Fr", "3a", 0, 0, 0], ["Fr", "6c", 0, 0, 0.2075], ["Co", "6c", 0, 0, 0.4087], ["Br", "6c", 0, 0, 0.3305], ["Br", "18h", 0.1666, 0.8334, 0.1024]]}}, "values": {"formation_energy_eV_per_atom": -1.22, "energy_above_hull_meV_per_atom": 66, "band_gap_eV": 0.0, "states_at_fermi_level_per_eV_per_atom": 0.66, "unenhanced_sommerfeld_coefficient_mJ_per_K2_per_mol_of_atoms": 1.55, "density_g_per_cm3": 4.92, "volume_Å3_per_atom": 37.04, "magnetic_order": "ferromagnetic", "kind_of_order_is_decided_in_this_method": false, "net_moment_μB_per_formula_unit": 5.0, "formation_energy_with_spin_orbit_eV_per_atom": -1.222, "band_gap_with_spin_orbit_eV": 0.0, "states_at_fermi_level_with_spin_orbit_per_eV_per_atom": 0.6, "dimensions_of_bonding": 3, "is_polar": false, "nearest_neighbours_Å": {"Co–Br": 2.37, "Fr–Br": 3.62}, "neighbours": {"Fr1": "12 Br (6 at 3.76 and 6 at 4.29 Å)", "Fr2": "10 Br (1 at 3.62, 6 at 3.77 and 3 at 3.80 Å)", "Co": "4 Br (1 at 2.37 and 3 at 2.38 Å) [CoBr₄ tetrahedron, angles 106 to 113°]", "Br1": "1 Co at 2.37 Å and 4 Fr (1 at 3.62 and 3 at 4.29 Å)", "Br2": "1 Co at 2.38 Å and 4 Fr (1 at 3.76, 2 at 3.77 and 1 at 3.80 Å)"}, "lowest_mixture_of_other_formulas": [{"formula": "FrCoBr3", "space_group": "P6_3/mmc", "share_of_atoms": 0.513, "formation_energy_eV_per_atom": -1.255, "structure_is_by_analogy": true}, {"formula": "Fr2CoBr4", "space_group": "Pnma", "share_of_atoms": 0.359, "formation_energy_eV_per_atom": -1.482, "structure_is_by_analogy": true}, {"formula": "FrBr4", "space_group": "P2_1/c", "share_of_atoms": 0.128, "formation_energy_eV_per_atom": -0.864, "structure_is_by_analogy": true}], "energy_above_that_mixture_meV_per_atom": 66}, "notes_on_the_results": {"notes": ["The relaxed crystal is itself among the listed phases, one built by analogy with a form of Cs₃Co₂Br₈.", "The magnetic order is undecided, since the lowest states are too close to rank with confidence.", "Occupations of the d shells' natural orbitals, out of 1 for each spin, with U = 2.3 eV on Co: Co, majority 1.00 × 3, 0.98 × 2 and minority 0.99 × 2, 0.13 × 3.", "The electrons with a U may settle in several states, and this is the lowest that a search found in this cell.", "The crystal comes out as a metal with its U, which suits insulators: a U favours moments, and an order of charges or orbitals that would open a gap can be missed."]}, "run_times": {"relaxation_and_ground_state": ["r²SCAN+U+rVV10 single point, 7 runs (13 atoms): from 49 s (16 k-points, spin-polarised, light settings) to 2.8 min (25 k-points, spin-polarised) on 4 vCPUs (Intel Xeon), summing to 12 min.", "r²SCAN+U+rVV10 single point, 13 runs (spin-polarised, light settings): from 22 s (13 atoms, 108 k-points) to 2.1 min (26 atoms, 54 k-points) on 16 vCPUs, summing to 14 min.", "r²SCAN+U+rVV10 single point (52 atoms, 64 k-points, spin-polarised, light settings): 6.5 min on 32 vCPUs (Intel Xeon).", "r²SCAN+U+rVV10 search for the lowest filling of the orbitals, 2 runs (13 atoms, 2×2×2 k-mesh, spin-polarised, light settings): 49 s to 4.3 min each on 4 vCPUs (Intel Xeon).", "r²SCAN+U+rVV10 relaxation, 3 runs (13 atoms, spin-polarised): from 3.0 min (196 k-points, 2 steps) to 14 min (108 k-points, 11 steps) on 16 vCPUs (Intel Xeon), summing to 21 min.", "r²SCAN+U+rVV10 single point with band energies, 3 runs (13 atoms, 196 k-points, spin-polarised): from 50 s (bands at 18 k-points) to 2.2 min (bands at 68 k-points) on 16 vCPUs, summing to 4.4 min.", "r²SCAN+U+rVV10 single point with density of states (13 atoms, 49 k-points, 392-point k-mesh for the density of states, spin-polarised): 76 s on 16 vCPUs (Intel Xeon).", "r²SCAN+U+rVV10+SOC single point with density of states (13 atoms, 49 k-points, 392-point k-mesh for the density of states): 3.1 min on 16 vCPUs (AMD EPYC).", "Together these used 16 vCPU-hours."]}}